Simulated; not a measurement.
{"material": "amorphous SiO₂/largely crystalline HfO₂ with an oxide layer of 50% C and 50% Dy", "family": "dipole layers between amorphous silica and largely crystalline hafnia", "design": {"dopant": "Dy", "codopant": "C", "share": 50}, "added_cations_1e14_per_cm2": {"C": 3.63, "Dy": 3.63}, "method": "Learned potentials made this structure. NEP89 quenched the two films, and PET-MAD relaxed them, and then, with every mass set to 25 u, melted the middle of the stack at 5000 K, held it at 3200 K for 4.5 ps, cooled it to 1400 K in 9 ps and then to 100 K, and relaxed it. r²SCAN in our DFT code at 500 eV (PAW, Γ point, dipole correction) then relaxed it for up to 12 steps, towards 0.12 eV/Å. Atoms tagged 0 stayed where the potentials put them, and those tagged 2 moved as one body. The undoped stacks' and crystalline oxides' values were calculated beforehand in our DFT code, with the same PAW files. A threshold shift is the vacuum step of a blank, which is the same stack with a layer of HfO₂, less this stack's. The learned potential is poor for open 4f shells, so it melted Y in place of Dy, and only the DFT relaxation tells the two apart. There Dy is trivalent, with its 4f electrons held in the core, so their levels are left out of the gap. In trials with C alone, no chain of bonds joined the silica to the hafnia in 12 of 16 cells. The shift of such a cell is that of two separate faces with the oxide between them, and not of a bonded gate stack. About half of the carbon was free CO₂.", "check_against_measurements": "This method missed its check: for six elements, differences between mean shifts were 0.32 V off, where 0.25 was allowed and predicting no change gives 0.44. That supports a large change's direction, and not its size. The other quantities are unchecked. No measured shift was compared for C. Measured with Dy alone, in other stacks: about −0.25 V from a 1 nm cap, of which an unknown share reached the interface (Van Elshocht et al., Journal of Vacuum Science and Technology B 27, 209, 2009).", "limits": "There is no silicon channel, gate metal or fixed charge, and the layer was put at the interface by hand. The potentials have no explicit long-range electrostatics. PET-MAD's energies favour large dipoles more than r²SCAN's do, so it probably exaggerates differences between layers. The slab's free faces can set its gap. The melt's height is fixed by an assumed volume for each oxide, which the added thickness mostly repeats.", "note": "This is one small glass. Its step scatters from glass to glass by 0.6 to 1.2 V, depending on the layer, so only the mean of many is a prediction. A state's shares are as our DFT code divides it among the atoms, and another division would give other shares.", "caution": "Some of these results are doubtful; see the notes after them.", "zero_of_the_shifts": "The blank only adds HfO₂ to HfO₂, which should shift nothing, yet its vacuum step lies 0.26 ± 0.05 V from that of the stack with no layer, for an unknown cause. So the zero of these shifts is unsure by about that much, and those from the blank were mostly more negative than the measured ones.", "threshold_shift_of_all_cells_V": {"mean": -0.302, "standard_error": 0.087, "cells": 124, "mean_from_the_stack_with_no_layer": -0.033}, "r2SCAN": {"vacuum_step_hafnia_less_silica_eV": -1.119, "slab_gap_eV": 4.411, "highest_filled_state_shares": {"O": 0.94, "Si": 0.01, "Hf": 0.01, "C": 0.03, "Dy": 0.01}, "lowest_empty_state_shares": {"O": 0.44, "Si": 0.0, "Hf": 0.54, "C": 0.01, "Dy": 0.01}, "threshold_shift_V": -0.736, "largest_force_left_eV_per_angstrom": 0.061, "dopants": {"C": {"effective_coordination_number": 2.85, "oxygen_bond_angstrom": 1.275, "share_of_its_oxygens_on_Si": 0.17, "share_of_its_oxygens_on_Hf": 0.58}, "Dy": {"effective_coordination_number": 5.14, "oxygen_bond_angstrom": 2.256, "share_of_its_oxygens_on_Si": 0.4, "share_of_its_oxygens_on_Hf": 0.55}}, "Si_O_Si_bridges": 43, "oxygens_on_one_Si": 10, "O_O_bonds": 0}, "structure_from_the_learned_potentials": {"cell_angstrom": [10.5, 10.5, 30.0], "elements": "O O O O O O O O O O Si O O Si O Si O Si Si Si O O Si O Si Si O O O O O O O O O Si Si Si Si O O O O Si Si Si Si O O O O O O Si O Si Si Si O Si Si O O O Si O O O O O O O Hf O O Hf O O O Hf Hf O Hf O Hf Hf Hf Hf O Hf O O Hf O O O Hf Hf Hf O O O O O O O O O O O O Hf Hf O Hf Hf O O O Hf O O Hf O O O O O Hf O O O O O O Hf O O Hf O O O O Hf O O O O O O O C O Dy Dy O O O O C C Dy Dy C O O", "tags": "0000001010011001100101110011100000010111111100110101001010111010101111111112112222111122112121221122222111122212112212111111212121221221221122221111111111111111111111", "positions_angstrom": [[5.554, 1.892, 6.416], [6.562, 4.452, 5.908], [10.26, 9.547, 7.853], [0.335, 1.472, 8.972], [4.855, 10.169, 7.78], [3.696, 0.195, 5.44], [9.39, 2.534, 11.36], [0.95, 10.071, 5.527], [2.056, 8.001, 12.157], [6.982, 8.707, 7.881], [5.445, 3.518, 6.71], [1.288, 2.698, 11.98], [7.041, 1.223, 11.19], [2.313, 3.588, 6.344], [0.058, 5.784, 8.119], [4.334, 6.434, 9.837], [2.692, 5.247, 12.954], [0.138, 5.9, 6.504], [1.889, 1.726, 8.576], [2.64, 1.889, 11.586], [4.656, 7.613, 8.686], [2.78, 5.863, 9.378], [1.616, 1.803, 15.319], [7.777, 3.467, 9.744], [2.177, 0.62, 5.9], [10.296, 10.442, 9.182], [10.074, 4.734, 12.664], [2.359, 2.953, 14.451], [7.708, 9.009, 11.787], [8.821, 9.131, 5.823], [3.919, 3.954, 6.252], [5.776, 3.847, 8.3], [0.394, 7.495, 6.155], [2.238, 0.575, 7.508], [6.264, 9.827, 5.64], [6.643, 10.15, 11.376], [7.304, 8.705, 6.268], [3.398, 3.834, 13.525], [1.084, 5.746, 9.448], [0.425, 0.99, 14.604], [8.781, 0.553, 9.609], [3.427, 7.457, 14.171], [2.764, 1.717, 9.951], [3.14, 6.8, 12.71], [7.601, 5.665, 6.35], [6.919, 4.729, 9.104], [8.651, 8.425, 13.006], [5.56, 10.186, 12.648], [7.612, 5.646, 7.973], [5.808, 5.626, 9.955], [9.173, 5.46, 5.904], [10.157, 8.554, 12.406], [2.057, 3.175, 7.891], [10.387, 9.056, 6.311], [0.642, 9.639, 10.306], [5.102, 0.3, 6.296], [9.053, 5.368, 13.773], [5.566, 8.991, 8.646], [4.159, 6.846, 11.418], [0.714, 8.301, 11.241], [8.256, 1.966, 10.381], [7.103, 7.134, 5.813], [7.935, 4.365, 14.228], [1.957, 2.213, 5.478], [0.064, 3.635, 11.57], [1.336, 4.87, 5.994], [5.802, 9.566, 10.134], [0.577, 4.435, 10.243], [4.645, 4.222, 14.444], [0.556, 7.04, 10.275], [3.785, 2.893, 12.227], [8.5, 6.819, 13.288], [1.571, 3.59, 18.201], [2.631, 0.544, 15.788], [8.291, 4.693, 19.76], [1.368, 7.384, 23.028], [9.552, 9.808, 19.662], [8.418, 1.726, 20.952], [8.367, 6.018, 24.504], [10.118, 4.719, 24.132], [4.87, 2.135, 23.031], [4.87, 6.015, 24.5], [9.967, 5.812, 20.364], [4.675, 10.309, 14.617], [10.23, 1.031, 20.344], [8.262, 3.231, 18.073], [6.616, 9.968, 24.13], [6.62, 4.722, 24.131], [3.288, 7.115, 18.792], [6.63, 0.914, 20.457], [6.616, 8.495, 22.738], [10.117, 2.51, 18.896], [1.367, 2.133, 23.032], [4.855, 1.737, 20.92], [1.366, 8.824, 24.553], [8.366, 0.766, 24.507], [3.035, 0.967, 20.306], [6.717, 5.926, 20.326], [10.116, 9.969, 24.131], [3.119, 3.245, 22.746], [10.118, 3.245, 22.744], [8.365, 8.825, 24.55], [4.871, 3.575, 24.557], [1.551, 10.169, 20.003], [8.359, 6.991, 20.971], [3.357, 4.605, 17.621], [6.659, 2.271, 18.968], [4.864, 0.766, 24.503], [10.118, 8.495, 22.741], [3.118, 8.496, 22.741], [3.064, 2.416, 18.886], [8.367, 7.383, 23.025], [3.087, 5.936, 20.353], [10.071, 6.905, 18.81], [4.867, 7.384, 23.026], [3.119, 4.719, 24.133], [6.511, 7.674, 15.799], [1.368, 6.014, 24.501], [6.321, 9.776, 16.679], [4.954, 3.473, 18.349], [1.422, 2.035, 20.961], [1.098, 2.495, 16.664], [0.522, 8.588, 19.198], [1.291, 7.275, 20.828], [8.369, 3.576, 24.557], [4.636, 8.374, 16.882], [10.115, 5.966, 22.545], [6.29, 9.603, 19.982], [8.368, 2.132, 23.032], [6.368, 7.025, 18.779], [1.367, 3.573, 24.56], [3.11, 0.717, 22.546], [10.37, 9.486, 17.087], [3.118, 5.968, 22.546], [10.113, 0.717, 22.547], [4.39, 0.275, 16.789], [4.867, 8.823, 24.554], [6.615, 0.717, 22.546], [4.996, 8.361, 19.15], [4.794, 7.257, 20.904], [1.365, 0.765, 24.505], [6.619, 5.967, 22.543], [6.62, 3.246, 22.743], [3.116, 9.97, 24.131], [4.862, 4.753, 20.018], [6.514, 4.228, 17.34], [6.396, 1.155, 14.152], [2.658, 0.472, 12.321], [0.849, 8.7, 15.218], [1.376, 4.82, 19.878], [1.631, 8.23, 17.255], [10.363, 5.201, 16.265], [10.135, 5.7, 15.086], [6.429, 3.271, 15.24], [9.12, 0.305, 15.597], [8.156, 2.081, 16.471], [1.066, 5.327, 16.734], [4.001, 10.314, 18.73], [9.497, 4.61, 16.957], [5.94, 8.547, 16.376], [0.777, 8.81, 16.457], [3.147, 6.542, 16.544], [2.489, 9.626, 13.89], [5.591, 0.256, 13.828], [8.444, 9.359, 14.268], [4.937, 2.102, 16.769]]}, "structure_after_r2SCAN": {"cell_angstrom": [10.5, 10.5, 30.0], "elements": "O O O O O O O O O O Si O O Si O Si O Si Si Si O O Si O Si Si O O O O O O O O O Si Si Si Si O O O O Si Si Si Si O O O O O O Si O Si Si Si O Si Si O O O Si O O O O O O O Hf O O Hf O O O Hf Hf O Hf O Hf Hf Hf Hf O Hf O O Hf O O O Hf Hf Hf O O O O O O O O O O O O Hf Hf O Hf Hf O O O Hf O O Hf O O O O O Hf O O O O O O Hf O O Hf O O O O Hf O O O O O O O C O Dy Dy O O O O C C Dy Dy C O O", "tags": "0000001010011001100101110011100000010111111100110101001010111010101111111112112222111122112121221122222111122212112212111111212121221221221122221111111111111111111111", "positions_angstrom": [[5.554, 1.892, 6.416], [6.562, 4.452, 5.908], [10.26, 9.547, 7.853], [0.335, 1.472, 8.972], [4.855, 10.169, 7.78], [3.696, 0.195, 5.44], [9.404, 2.552, 11.346], [0.95, 10.071, 5.527], [2.15, 8.117, 12.067], [6.982, 8.707, 7.881], [5.445, 3.518, 6.71], [1.314, 2.729, 11.927], [7.031, 1.275, 11.112], [2.313, 3.588, 6.344], [0.058, 5.784, 8.119], [4.358, 6.433, 9.818], [2.674, 5.392, 12.879], [0.138, 5.9, 6.504], [1.889, 1.726, 8.576], [2.708, 2.007, 11.512], [4.656, 7.613, 8.686], [2.812, 5.853, 9.367], [1.664, 1.966, 15.143], [7.814, 3.485, 9.706], [2.177, 0.62, 5.9], [10.296, 10.442, 9.182], [10.117, 4.837, 12.502], [2.492, 3.074, 14.306], [7.841, 9.098, 11.608], [8.821, 9.131, 5.823], [3.919, 3.954, 6.252], [5.776, 3.847, 8.3], [0.394, 7.495, 6.155], [2.238, 0.575, 7.508], [6.264, 9.827, 5.64], [6.706, 10.189, 11.288], [7.304, 8.705, 6.268], [3.466, 4.002, 13.373], [1.118, 5.742, 9.421], [0.494, 1.152, 14.4], [8.788, 0.568, 9.596], [3.501, 7.599, 14.082], [2.808, 1.75, 9.9], [3.197, 6.916, 12.639], [7.601, 5.665, 6.35], [6.919, 4.729, 9.104], [8.707, 8.525, 12.883], [5.688, 10.164, 12.607], [7.612, 5.646, 7.973], [5.822, 5.624, 9.955], [9.173, 5.46, 5.904], [10.246, 8.579, 12.37], [2.057, 3.175, 7.891], [10.387, 9.056, 6.311], [0.688, 9.655, 10.268], [5.102, 0.3, 6.296], [9.106, 5.511, 13.59], [5.566, 8.991, 8.646], [4.225, 6.907, 11.376], [0.777, 8.321, 11.193], [8.279, 1.998, 10.346], [7.103, 7.134, 5.813], [8.033, 4.48, 14.069], [1.957, 2.213, 5.478], [0.091, 3.656, 11.497], [1.336, 4.87, 5.994], [5.798, 9.578, 10.118], [0.615, 4.401, 10.153], [4.74, 4.428, 14.22], [0.612, 7.029, 10.274], [3.82, 3.098, 12.044], [8.482, 6.925, 13.105], [1.648, 3.848, 17.946], [2.647, 0.708, 15.667], [8.39, 4.999, 19.474], [1.47, 7.712, 22.726], [9.59, 10.154, 19.371], [8.508, 2.058, 20.656], [8.47, 6.347, 24.202], [10.22, 5.047, 23.83], [4.972, 2.463, 22.729], [4.972, 6.344, 24.198], [10.074, 6.111, 20.068], [4.694, 10.535, 14.474], [10.32, 1.353, 20.068], [8.348, 3.525, 17.804], [6.718, 10.296, 23.828], [6.723, 5.051, 23.829], [3.421, 7.389, 18.51], [6.73, 1.205, 20.172], [6.719, 8.823, 22.436], [10.21, 2.844, 18.649], [1.469, 2.461, 22.73], [4.955, 2.053, 20.616], [1.469, 9.152, 24.251], [8.468, 1.094, 24.205], [3.127, 1.255, 20.04], [6.836, 6.226, 20.038], [10.218, 10.298, 23.829], [3.221, 3.573, 22.444], [10.22, 3.573, 22.442], [8.467, 9.153, 24.248], [4.974, 3.904, 24.255], [1.611, 10.486, 19.714], [8.468, 7.3, 20.67], [3.447, 4.867, 17.366], [6.752, 2.571, 18.704], [4.967, 1.094, 24.201], [10.22, 8.823, 22.439], [3.22, 8.824, 22.439], [3.152, 2.672, 18.592], [8.47, 7.711, 22.723], [3.193, 6.23, 20.059], [10.159, 7.21, 18.522], [4.969, 7.712, 22.724], [3.221, 5.047, 23.831], [6.508, 7.932, 15.486], [1.471, 6.343, 24.199], [6.408, 10.015, 16.442], [5.043, 3.742, 18.104], [1.527, 2.361, 20.661], [1.12, 2.72, 16.44], [0.553, 8.923, 18.932], [1.38, 7.595, 20.53], [8.471, 3.904, 24.255], [4.687, 8.667, 16.629], [10.217, 6.295, 22.243], [6.433, 9.894, 19.684], [8.47, 2.461, 22.73], [6.485, 7.299, 18.477], [1.47, 3.901, 24.258], [3.213, 1.046, 22.244], [10.44, 9.735, 16.849], [3.22, 6.296, 22.244], [10.216, 1.045, 22.245], [4.447, 0.526, 16.597], [4.97, 9.152, 24.252], [6.717, 1.046, 22.244], [5.136, 8.646, 18.87], [4.902, 7.577, 20.612], [1.467, 1.093, 24.203], [6.722, 6.296, 22.241], [6.723, 3.574, 22.441], [3.219, 10.299, 23.829], [4.967, 5.055, 19.747], [6.585, 4.484, 17.058], [6.454, 1.306, 13.961], [2.833, 0.61, 12.257], [0.859, 8.866, 14.995], [1.477, 5.127, 19.587], [1.716, 8.495, 17.022], [10.458, 5.459, 16.015], [10.208, 5.941, 14.838], [6.487, 3.426, 15.031], [9.165, 0.515, 15.374], [8.239, 2.306, 16.256], [1.166, 5.576, 16.461], [4.096, 10.571, 18.53], [9.594, 4.886, 16.722], [5.988, 8.81, 16.103], [0.834, 9.03, 16.228], [3.234, 6.804, 16.323], [2.574, 9.76, 13.784], [5.66, 0.383, 13.694], [8.481, 9.507, 14.099], [5.015, 2.339, 16.537]]}, "notes_on_the_results": {"known_limit": "Where our DFT code holds a lanthanide's 4f shell in the core, it uses pslibrary's PAW files with an added f projector. That projector was set by agreement with VASP, so a repeat in VASP isn't wholly independent. "}, "run_times": ["melt and quench of 2 cells with the learned potential PET-MAD, 64 runs (166 atoms): 3,417 to 6,874 s each on 4 vCPUs (AMD EPYC, Intel Xeon).", "r²SCAN relaxation in our DFT code, 124 runs (166 atoms): 164 to 922 s each on 16 vCPUs (AMD EPYC, Intel Xeon).", "HSE06 single point in our DFT code, 4 runs (166 atoms): 474 to 797 s each on 16 vCPUs (AMD EPYC, Intel Xeon)."]}